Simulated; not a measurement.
{"formula": "Zr6CuBi2", "space_group": "P-62m", "property": "surface energy and work function", "of": {"face": "(1 0 -1 0)", "termination": "Zr, with Bi at 0.43 Å beneath it as cut"}, "method": {"name": "r²SCAN on a slab", "program": "dft", "known_error": "In our r²SCAN tests, work functions were 0.2 eV too low on average and up to 0.7 (37 faces of 16 crystals), and five elements' mean surface energies within 21% of measurement; compounds' are untested."}, "notes": ["The surface stress is rough: in our test on one face of a metal, it went from 0.8 to 1.9 N/m with the mesh and the thickness.", "The cut breaks 20.1 Zr–Bi (3.06 Å) and 13.4 Zr–Zr (3.44 Å) bonds per nm², for the two new faces together.", "The slab is bare and stoichiometric. A learned potential (PET-OMat) chose its cut and starting positions, from which r²SCAN relaxed it. A reconstruction may have been missed, and no other thickness was tried.", "The values leave out spin–orbit coupling."], "values": {"surface_energy_J_per_m2": 1.42, "work_function_eV": 3.79, "tensile_surface_stress_averaged_over_directions_N_per_m": 0.4, "outer_atoms_move_out_from_slab_middle_A": {"Zr": -0.38}}, "structure": {"cell": {"a": 7.82, "c": 3.814}, "sites": [["Zr", "3f", 0.3965, 0, 0], ["Zr", "3g", 0.7632, 0, 0.5], ["Cu", "1a", 0, 0, 0], ["Bi", "2d", "1/3", "2/3", 0.5]], "relaxed_in": "r²SCAN", "starting_structure": "a calculated one from the Materials Project", "slab": {"atoms": 18, "thickness_A": 13.5, "surface_cell": {"a": 3.81, "b": 7.82, "gamma": 90.0}}}, "ground_state": {"method": "r²SCAN", "program": "dft", "energy_above_hull_meV_per_atom": 0, "magnetic_order": "none"}, "run_times": {"this_property": ["The learned potential PET-OMat, first guess at the structure, which DFT may not use (9 atoms): 11 s on 4 vCPUs (AMD EPYC).", "The learned potential PET-OMat, screening and relaxations of candidate slabs, 3 runs (at most 112 atoms): from 39 s (1 face) to 3.4 min (9 faces) on 16 vCPUs (AMD EPYC), summing to 4.8 min.", "r²SCAN relaxation in a fixed cell, 3 runs (cell with vacuum): from 23 s (27 atoms, 25 k-points, 7 steps) to 44 s (27 atoms, 30 k-points, 5 steps) on 16 vCPUs (AMD EPYC), summing to 1.8 min.", "r²SCAN single point, 3 runs (cell with vacuum): from 33 s (27 atoms, 49 k-points) to 43 s (27 atoms, 60 k-points) on 16 vCPUs (AMD EPYC), summing to 1.9 min.", "r²SCAN single point, 3 runs (9 atoms): from 33 s (833 k-points) to 1.9 min (1,050 k-points) on 4 vCPUs (AMD EPYC), summing to 4.2 min.", "Together these used 2.6 vCPU-hours.", "These runs were for 3 cuts of its faces together."]}}